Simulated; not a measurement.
{"formula": "La3Ge5", "space_group": "Cmcm", "property": "Bader charges", "method": {"name": "r²SCAN, with Bader's analysis of the density", "program": "our DFT code", "known_error": "In our tests on over 100 crystals, our DFT code's and VASP's mean charges of an element differed by 0.01 e in the median, and by about 0.3 e at most, in perchlorates, where our DFT code's match a calculation with all the electrons."}, "notes": ["Sites are numbered by element in the order of the structure's list, and are given only where an element's atoms differ by 0.05 e or more.", "A Bader charge is not an oxidation state: in a salt it's usually smaller, and in an alloy it also counts how the atoms share the space.", "Our own script averages the atoms' charges, and gives any maximum of the density on a bond between two like atoms of a non-metal or metalloid to those atoms.", "Electrons between the atoms, as in an electride, count as an atom's unless the density has a maximum there."], "caution": "The crystal's structure or ground state is in some doubt; see the notes after the results.", "values": {"mean_charges_e": {"La": 1.38, "Ge": -0.83}, "charges_of_unlike_sites_e": {"Ge1": -0.74, "Ge2": -0.82, "Ge3": -0.87}, "mean_basin_volumes_Å3": {"La": 23.2, "Ge": 24.4}}, "structure": {"cell": {"a": 9.792, "b": 7.97, "c": 9.816}, "sites": [["La", "4c", 0, 0.1505, 0.25], ["La", "8e", 0.2938, 0, 0], ["Ge", "4c", 0, 0.5516, 0.25], ["Ge", "8f", 0, 0.1903, 0.5582], ["Ge", "8g", 0.1933, 0.7859, 0.25]], "relaxed_in": "r²SCAN", "starting_structure": "a calculated one from the Open Quantum Materials Database"}, "ground_state": {"method": "r²SCAN", "program": "our DFT code", "energy_above_hull_meV_per_atom": 50, "magnetic_order": "none"}, "notes_on_the_results": {"notes": ["The remaining notes are on the crystal's structure and ground state.", "The crystal lies 50 meV per atom above another structure of this formula, one from the Materials Project in space group Fdd2."]}, "run_times": {"this_property": ["Our DFT code, r²SCAN single point with Bader charges (16 atoms, 240 k-points): 29 s on 16 vCPUs (Intel Xeon)."]}}